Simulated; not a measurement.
{"formula": "Pu2BrCl3", "space_group": "C2/m", "property": "refractive index and optical absorption", "method": {"name": "r²SCAN+rVV10 by independent particles, moved to HSE06's gap, without excitons, local fields, phonons or spin–orbit coupling", "program": "dft"}, "notes": ["Coordinates of k are in the reciprocal axes of the conventional cell.", "The remaining notes are on the crystal's structure and ground state.", "A partly filled 5f shell has several states in r²SCAN, and a calculation can end in one that is up to 0.1 eV per atom above the lowest, with another gap and another ranking of the magnetic orders. In our tests, r²SCAN's volumes for metals with moments on plutonium ran from 6% too small to 10% too large. In our tests, r²SCAN put plutonium's dihalides, Pu₂Cl₅ and Pu₂Br₅ 50 to 150 meV per atom below mixtures of the metal and the trihalide. That is doubtful, since a study of the phase diagram of Pu and PuCl₃ found no lower chloride (Los Alamos report LADC-5728).", "The ground state's moments on plutonium are the spins alone, without the orbital moments that spin–orbit coupling brings. The real moments on plutonium, and their order, may be quite different, and in many such metals they vanish.", "r²SCAN puts the filled 5f levels of plutonium too high and the empty ones too low, so the real gap may be much wider than r²SCAN's, as it was by 1.5 to 2 eV in our tests of three dioxides.", "r²SCAN+rVV10 can choose the wrong magnetic order, or give one to a crystal that really has none."], "caution": "Some of these results are doubtful; see the notes after them.", "structure": {"cell": {"a": 17.108, "b": 4.055, "c": 12.388, "beta": 124.64}, "sites": [["Pu", "4i", 0.1116, 0, 0.4254], ["Pu", "4i", 0.3464, 0, 0.1141], ["Br", "4i", 0.0957, 0, 0.6695], ["Cl", "4i", 0.1593, 0, 0.0511], ["Cl", "4i", 0.2675, 0, 0.3997], ["Cl", "4i", 0.4522, 0, 0.7675]], "relaxed_in": "r²SCAN+rVV10", "starting_structure": "a calculated one from the Alexandria database"}, "values": {"refractive_index_at_589_nm": null, "onset_of_direct_absorption_at_1_per_μm_eV": null}, "ground_state": {"method": "r²SCAN+rVV10", "program": "dft", "energy_above_hull_meV_per_atom": 97, "magnetic_order": "ferromagnetic", "kind_of_order_is_decided_in_this_method": false}, "notes_on_the_results": {"notes": ["The unshifted direct gap is under 0.15 eV. The dipoles grow as one over that gap, and a shift doesn't shrink them, so the absorption near the edge can be far too high. So none of the figures in these notes is given as a value.", "Optical spectrum by independent particles, in the DFT code with r²SCAN+rVV10, without excitons, local fields, phonons or spin–orbit coupling. Every transition is moved up by 0.59 eV, which makes the least direct gap 0.71 eV, as in HSE06. That is also its band gap.", "The transition across r²SCAN+rVV10's least direct gap, at a point near k = (0.73, 0, 0.07), is weak: its Kane energy 2|p|²/m is 0.03 eV, as a mean over polarisations. No transition at that point up to 3.0 eV higher has a mean Kane energy of 1 eV. But absorption is strong just above that gap, from transitions at other k-points, so this one doesn't describe the edge, which is given no Kane energy.", "Averaged over polarisations, absorption reaches 1 per μm (10⁴ cm⁻¹) at 0.71 eV, which is at the band gap of 0.71 eV, and 10 per μm at 0.80 eV. At 589 nm (2.10 eV) it is 17 per μm.", "The polarisations' onsets lie close together: their spread, from where one reaches 1 per μm to where all do, is 0.06 eV.", "Up to 8 eV, the mean ε₂, smoothed by 0.1 eV, has a peak of 17 at 0.9 eV.", "With the ions held, the mean permittivity is 10.40 in the static limit, for a long-wave index of 3.22 and a birefringence of 1.374. At 589 nm the mean refractive index is 1.39 (1.28 along b, 1.25 at 45° from a and 1.77 at 11° from c), with a birefringence of 0.523. That photon's energy lies above the direct gap, so the index there is the real part of a complex one, and can change fast with the wavelength. The mean index doesn't rise from 656 nm to 486, where it is 1.68 and 1.53, so it has no Abbe number.", "Sunlight (AM1.5G) offers 60.1 mA/cm² above the band gap of 0.71 eV, of which a film 500 nm thick on a mirror, with no reflection at its front, absorbs 59.9. With only the radiative loss of a perfect absorber with that gap, the film's efficiency would be 23.9%.", "The shift exceeds the gap that it corrects, so the strength of the absorption near the edge is uncertain. In a magnet one shift for all transitions is crude, and those within an ion's own shell, which colour many such crystals, are missing. With Pu, spin–orbit coupling could lower the edge by anything from almost nothing to about 1.2 eV, and no value from this spectrum is corrected for that. If p, d or f levels of Pu form a band edge, spin–orbit coupling mixes them, which can brighten a weak or forbidden transition, though not one that parity forbids. r²SCAN+rVV10 misplaces the f levels of Pu, so the transitions from or to them are unreliable.", "The remaining notes are on the crystal's structure and ground state.", "The magnetic order is undecided, since the lowest states are too close to rank with confidence."], "on_the_method": {"known_error": "Our tests don't cover a spectrum that fails its checks."}}, "run_times": {"this_property": ["HSE06 single point with band energies, 3 runs (12 atoms, 24 k-points, spin-polarised): from 11 min (bands at 5 k-points) to 12 min (bands at 2 k-points) on 16 vCPUs (Intel Xeon), summing to 34 min.", "PBEsol+U single point, 3 runs (12 atoms, 12 k-points, spin-polarised): 37 s to 2.3 min each on 4 vCPUs (Intel Xeon), summing to 4.3 min.", "PBEsol+U search for the lowest filling of the orbitals (12 atoms, 12 k-points, spin-polarised, light settings): 2.7 min on 4 vCPUs (Intel Xeon).", "r²SCAN+rVV10 single point with independent-particle optics, 2 runs (12 atoms, 300 k-points, spin-polarised): 4.0 min (1 k-point for the optics, 64 empty bands) and 46 min (111 empty bands, k·p interpolation between the k-points) on 16 vCPUs (Intel Xeon).", "Together these used 23 vCPU-hours."]}}